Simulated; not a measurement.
{"formula": "NaAgF4", "space_group": "I4/mcm", "property": "surface energy and band edges", "of": {"face": "(1 1 2)", "termination": "F, with 2 F at 1.12 Å beneath it as cut"}, "method": {"name": "r²SCAN on a slab, with HSE06 for the band edges that are marked so", "program": "dft", "known_error": "In our tests on ten faces, ionisation energies were on average 0.4 eV off in HSE06 and 0.8 in r²SCAN, and up to 1.1 and 1.7 too low (MgO), and seven faces' affinities 0.3 and 0.4 eV off on average, and up to 0.9 and 1.2; the surface energy is untested."}, "notes": ["The band edges are the crystal's own, and leave out the face's states in the gap.", "The cut isn't flat, but goes round some atoms.", "The cut breaks 15.8 Na–F (2.39 Å) bonds per nm², for the two new faces together.", "The slab is bare and stoichiometric. A learned potential (PET-OMat) chose its cut and starting positions, from which r²SCAN relaxed it, with its middle held. A reconstruction may have been missed.", "The remaining notes are on the crystal's structure and ground state.", "In our tests on oxides and fluorides of Cu or Ag that is beyond divalent, the gap in r²SCAN was typically 45 to 65% narrower than HSE06's, which may itself be too wide."], "structure": {"cell": {"a": 5.498, "c": 10.462}, "sites": [["Na", "4a", 0, 0, 0.25], ["Ag", "4d", 0, 0.5, 0], ["F", "16l", 0.1791, 0.6791, 0.1273]], "relaxed_in": "r²SCAN", "starting_structure": "a measured one from the Crystallography Open Database", "slab": {"atoms": 72, "thickness_A": 18.7, "surface_cell": {"a": 6.52, "b": 7.77, "gamma": 90.0}}}, "values": {"surface_energy_J_per_m2": 0.34, "ionisation_energy_eV": 9.16, "electron_affinity_eV": 7.32, "ionisation_energy_hse06_eV": 10.38, "electron_affinity_hse06_eV": 6.93, "gap_at_face_eV": 1.55, "filled_surface_states_above_valence_top_eV": 0.28, "tensile_surface_stress_averaged_over_directions_N_per_m": 0.0, "outer_atoms_move_out_from_slab_middle_A": {"F": -0.03}}, "ground_state": {"method": "r²SCAN", "program": "dft", "energy_above_hull_meV_per_atom": 0, "magnetic_order": "none"}, "run_times": {"this_property": ["The learned potential PET-OMat, first guess at the structure, which DFT may not use (12 atoms): 7 s on 4 vCPUs (Intel Xeon).", "The learned potential PET-OMat, screening and relaxations of candidate slabs, 3 runs (at most 128 atoms): from 1.7 min (1 face) to 9.2 min (12 faces) on 16 vCPUs (AMD EPYC), summing to 14 min.", "r²SCAN relaxation in a fixed cell, 7 runs (cell with vacuum): from 8 s (36 atoms, 9 k-points, 2 steps) to 31 s (72 atoms, 9 k-points, 5 steps) on 16 vCPUs (AMD EPYC), summing to 2.3 min.", "r²SCAN relaxation in a fixed cell (24 atoms, 9 k-points, cell with vacuum, 6 steps): 33 s on 4 vCPUs (AMD EPYC).", "r²SCAN single point, 12 runs: from 9 s (12 atoms, 80 k-points) to 48 s (48 atoms, 8 k-points, cell with vacuum) on 4 vCPUs (AMD EPYC), summing to 4.4 min.", "r²SCAN single point, 3 runs (cell with vacuum): from 19 s (48 atoms, 12 k-points) to 30 s (72 atoms, 12 k-points) on 16 vCPUs (AMD EPYC), summing to 70 s.", "r²SCAN single point with band energies, 4 runs (cell with vacuum): from 18 s (36 atoms, 16 k-points, bands at 17 k-points) to 49 s (72 atoms, 12 k-points, bands at 16 k-points) on 16 vCPUs (AMD EPYC), summing to 2.2 min.", "r²SCAN single point with band energies (12 atoms, 75 k-points, bands at 1 k-point): 6 s on 4 vCPUs (AMD EPYC).", "HSE06 single point with band energies (12 atoms, 75 k-points, bands at 3 k-points): 16 s on 16 vCPUs (AMD EPYC).", "HSE06 single point, 4 runs (cell with vacuum): from 18 s (24 atoms, 9 k-points) to 72 s (48 atoms, 6 k-points) on 16 vCPUs (AMD EPYC), summing to 2.8 min.", "Together these used 6.3 vCPU-hours.", "These runs were for 4 cuts of its faces together."]}}